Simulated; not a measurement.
{"formula": "PrPt2", "space_group": "Fd-3m", "property": "relaxed structure and ground state", "method": {"name": "r²SCAN-L", "program": "VASP 6.6.1", "in_general": "The crystal is relaxed with density functional theory in VASP, a plane-wave PAW code, using r²SCAN-L, a meta-GGA functional that takes the density's Laplacian in place of the orbitals' kinetic energy, with spin. DFT starts from a learned potential's guess (PET-MAD or PET-OMat) where that lies near the starting structure, and from the starting structure too where the guess goes far. A few collinear magnetic orders are tried wherever a moment survives, and the relaxation keeps the starting symmetry unless such an order lowers it. All this is at 0 K, for perfectly ordered crystals, without zero-point energy, spin–orbit coupling, a Hubbard U or long-range dispersion forces. VASP gives the energies, forces and stresses, and our own optimiser moves the atoms and the cell, with the stress corrected for the finite cutoff. With moments it converges badly in VASP at these settings. In our tests on 16 small magnets a tenth of its runs failed, and only four crystals had a result after four or more hours on 16 CPUs. Four elements that it doesn't take here converged in it to energies that seem too low by over 0.1 eV per atom, and a compound could do the same.", "caveats": ["Holding 4f in the core can leave false steps in formation energy against La and Lu, which keep it in the valence. We haven't measured them in r²SCAN-L. A frozen 4f shell overstates the lanthanides' contraction. In our r²SCAN tests against measured cells, insulators' volumes were typically 2% too large with Pr or Nd and 1 to 2% too small with Dy to Tm, against 0.5% too large with Y, La or Lu.", "In our tests this functional took one or more elements, which it isn't run on, to energies that seem too low by over 0.1 eV per atom. A compound could do the same.", "Our PAW files hold the 4f electrons of Pr in the core, as those of a trivalent ion, so its 4f moments and levels are left out unless a method treats that shell by name."]}, "notes": ["Pr is calculated as trivalent, with its 4f electrons held in the core, so their moment and levels are left out.", "Holding 4f in the core can leave false steps in formation energy against La and Lu, which keep it in the valence. We haven't measured them in r²SCAN-L. A frozen 4f shell overstates the lanthanides' contraction. In our r²SCAN tests against measured cells, insulators' volumes were typically 2% too large with Pr or Nd and 1 to 2% too small with Dy to Tm, against 0.5% too large with Y, La or Lu."], "structure": {"origin_choice": 2, "cell": {"a": 7.839}, "sites": [["Pr", "8a", 0.125, 0.125, 0.125], ["Pt", "16d", 0.5, 0.5, 0.5]], "relaxed_in": "r²SCAN-L", "starting_structure": "a measured one from the Crystallography Open Database", "before_relaxation": {"space_group": "Fd-3m", "origin_choice": 2, "cell": {"a": 7.709}, "sites": [["Pr", "8a", 0.125, 0.125, 0.125], ["Pt", "16d", 0.5, 0.5, 0.5]]}}, "values": {"volume_Å3_per_atom": 20.07, "density_g_per_cm3": 14.65, "formation_energy_eV_per_atom": -1.053, "band_gap_eV": 0.0, "magnetic_order_without_4f_moments": "none"}, "measured": ["Measured at an unlisted temperature: a = 7.709 Å (Cryst. Electr. Field Eff. f-Electron Magn., Proc. 4th Int. Conf. 1981, 13, 1982; COD 1538203). The relaxed volume is 5.1% larger."], "notes_on_the_results": {"notes": ["Relaxed PrPt₂: space group Fd-3m, 6 atoms in the primitive cell, 20.07 Å³ per atom, 14.65 g/cm³", "Neighbours: Pr has 12 Pt at 3.25 Å and 4 Pr at 3.39 Å. Pt has 6 Pt at 2.77 Å and 6 Pr at 3.25 Å [icosahedron].", "Formation energy: −1.053 eV per atom, from double hcp Pr (space group P6_3/mmc) and fcc Pt (space group Fm-3m).", "Magnetism: no moments. No lower state came from starting with parallel spins. Pr's 4f moment is left out, since its 4f electrons are held in the core.", "Band gap (r²SCAN-L): none, so it is a metal. Its electrons could fill whole bands, but these overlap the next by at least 0.71 eV. The density of states at the Fermi level, averaged over about 0.1 eV, is 0.28 per eV per atom."]}, "run_times": {"this_calculation": ["The learned potential PET-OMat, first guess at the structure, which DFT may not use (6 atoms): 7 s on 4 vCPUs (Intel Xeon).", "VASP, r²SCAN-L single point, 4 runs (6 atoms): from 1.7 min (6×6×6 k-mesh, light settings) to 10 min (4×4×4 k-mesh, spin-polarised, light settings) on 4 vCPUs, summing to 17 min.", "The learned potential PET-OMat, finite-difference Hessian to precondition DFT's relaxation (6 atoms): 10 s on 4 vCPUs (AMD EPYC).", "VASP, r²SCAN-L relaxation (6 atoms, 6×6×6 k-mesh, 3 steps): 4.0 min on 4 vCPUs (Intel Xeon).", "VASP, r²SCAN-L single point with band energies (6 atoms, 7×7×7 k-mesh, bands at 222 k-points): 8.7 min on 4 vCPUs (AMD EPYC).", "Together these used 2.0 vCPU-hours."]}}